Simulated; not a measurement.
{"property": "hyperfine couplings of a paramagnetic defect, as ESR and ENDOR would see them", "host": "monoclinic HfO₂", "formula": "HfO2", "defect": "Si on a site of Hf next to a vacancy of Hf", "symbol": "Si_Hf–v_Hf", "charge": -3, "spin_S": "1/2", "method": "Every coupling is calculated by DFT, and not measured, in the plane-wave PAW program VASP 6.6.1 (a patched build), with the tensors as in Szász, Hornos, Marsman and Gali (Phys. Rev. B 88, 075202). Each is under its method's name: the screened hybrid HSE06; DD-PBE0, an unscreened hybrid with a share of 1/ε∞ = 0.22 of exact exchange (with ε∞ from r²SCAN in our DFT code); the meta-GGA r²SCAN; or the GGA PBEsol. With less exact exchange a trapped carrier tends to spread further. The cell has 144 sites, on r²SCAN's lattice from our DFT code, with the Γ point alone, a cutoff of 400 eV and the PAW files Hf_sv, O and Si_GW. The starting structure and the spin came from an earlier search over sites, shapes and spins, in r²SCAN and HSE06 in our DFT code. HSE06 relaxed it at that spin, aiming at forces under 0.05 eV/Å. Each method was then made self-consistent at that one structure and spin, from HSE06's orbitals. The contact term includes VASP's perturbative term for the core's polarisation at O, which VASP finds with a GGA's potential in every method. It leaves out the frozen core's polarisation at Hf and Si. No quadrupole coupling is given for Hf, as the field gradient there depends too much on the PAW file or on spin–orbit coupling. The calculation is scalar-relativistic, with no spin–orbit coupling, and so has no g shift and no orbital term. It has no vibrations either. Nuclear spins, moments and abundances are from EasySpin's table, after Stone (IAEA INDC(NDS)-0658 and 0650).", "lab_check": "For nuclei other than transition-metal guests' own, the method passed its check against 73 measured couplings of 45 centres: HSE06's median error in a coupling's size was 7%, with 65 within 30%. DD-PBE0's was 7%, r²SCAN's 10% and PBEsol's 19%. HSE06's median error in 16 measured quadrupole couplings' sizes was 8%, and 58 of 71 centres had the point group of their source's model. Signs weren't checked, and many of the measured values were read from abstracts or from others' tables. Another 8 measured centres have no finished calculation.", "known_error": "In tests in HSE06 on a few centres, the largest coupling of the atom with the most spin changed by up to 7% in a cell twice as large (5 centres, in SiC, AlN, Si₃N₄ and HfO₂), by up to 3% with a higher cutoff and finer grids (9 centres), and by under 1% when relaxed further (10). In the first two of those tests, weaker couplings changed by up to 11% and 6%. All of those were at the Γ point. For five more centres in smaller cells of InGaZnO₄, In₂O₃ and ZnO, three of them at a mean-value point, the higher cutoff and finer grids changed none by over 4%. In narrower gaps the spin reaches further, and the errors are larger: for Se⁺ in Si, in PBEsol, 512 sites on a mesh changed the nearest Si's coupling by about 20%, and a weaker one by over a factor of two. Each PAW file was tested on a few small radicals or free ions, against all-electron X2C in PySCF in the same functional, with the coupling's operator by our own code. Each isotope below has VASP's error in a for the worst test with s-like spin, and for the worst with pure p or d spin, whose a comes from polarisation alone, where there was such a test. Those errors are percentages of the all-electron HSE06 value, and a positive one lies on the side away from zero. With p or d spin, much of r²SCAN's and PBEsol's difference from HSE06 in a is this error in the core's treatment, so b and the atoms' spins compare the functionals more fairly. The field gradients weren't tested in that way. Quadrupole couplings of B, Zn, Ga, Ge and In may be somewhat off. Searching 61 defects again, with three times the random moves, found a lower state at 7 of their 183 stable charges (4%).", "definitions": "Couplings are for H = S·A·I, with the state's whole spin S, and include the sign of the isotope's magnetic moment. The isotropic part a is the contact term. The axial part b is half of the dipolar principal value of largest size, so an axial tensor has a + 2b along its axis and a − b across it. At g = 2, 28.0 MHz splits a line by 1 mT. Vzz is the electric field gradient's principal value of largest size, and η is |Vxx − Vyy|/|Vzz|. In the methods other than HSE06, b and Vzz are from the principal values whose axes lie nearest to HSE06's. An atom's spin is the net spin, in electrons, of all the space that is nearer to it than to any other atom, so a vacancy's is shared among its neighbours. The parts by angular momentum are those within its PAW sphere, which misses much of a diffuse orbital and can take in some of a neighbour's. Places are in Å from the defect's middle. They and the axes are in the Cartesian frame of the primitive cell below. A small v is a vacancy.", "structure_in_HSE06": {"in_words": "One Si lies between the sites, with 4 O at 1.58 to 1.72 Å and 1 Hf at 2.84 Å. A 7-fold site of Hf is empty, 1.87 Å from the Si. A 7-fold site of Hf is empty, 1.94 Å from the Si. The two empty sites are 3.31 Å apart.", "atoms_as_element_x_y_z_spin": ["Si 0.31 0.46 -0.31 0.00", "O 0.47 -1.02 -0.85 0.00", "O -0.62 0.70 0.95 0.01", "O -0.09 1.49 -1.54 0.00", "O 1.89 1.09 -0.04 0.00", "O -0.01 -2.20 1.81 0.89", "O -2.13 -1.59 -2.50 0.00", "O 1.82 1.13 2.82 0.00", "O -2.61 1.15 -2.69 0.00", "O -2.62 -1.70 0.33 0.00", "O -3.16 1.24 0.21 0.00", "O 2.86 -1.70 0.09 0.00", "O 2.30 -1.61 3.04 0.00", "Hf 1.60 2.72 -1.43 0.00"]}, "spin_on_all_atoms_by_element": {"HSE06": {"Hf": -0.02, "O": 1.02, "Si": 0.0}, "DD-PBE0": {"Hf": -0.02, "O": 1.02, "Si": 0.0}, "r²SCAN": {"Hf": -0.03, "O": 1.03, "Si": 0.0}, "PBEsol": {"Hf": -0.02, "O": 1.02, "Si": 0.0}}, "isotopes": {"²⁹Si": {"I": "1/2", "γ/2π_MHz/T": -8.465, "natural_abundance_percent": 4.6832, "tests_on_radicals": {"with s-like spin": {"all_electron_a_in_HSE06_MHz": -416, "VASP's_error_percent": {"HSE06": 1, "r²SCAN": -5, "PBEsol": 2}}, "with pure p spin": {"all_electron_a_in_HSE06_MHz": -145, "VASP's_error_percent": {"HSE06": 3, "r²SCAN": -15, "PBEsol": 8}}, "VASP's_error_in_b_in_HSE06_percent": -1}}, "¹⁷O": {"I": "5/2", "γ/2π_MHz/T": -5.774, "Q_barn": -0.0256, "natural_abundance_percent": 0.038, "tests_on_radicals": {"with s-like spin": {"all_electron_a_in_HSE06_MHz": -275, "VASP's_error_percent": {"HSE06": 3, "r²SCAN": 15, "PBEsol": 6}}, "with pure p spin": {"all_electron_a_in_HSE06_MHz": -58.8, "VASP's_error_percent": {"HSE06": 5, "r²SCAN": 69, "PBEsol": 19}}, "VASP's_error_in_b_in_HSE06_percent": 2}}, "¹⁷⁷Hf": {"I": "7/2", "γ/2π_MHz/T": 1.728, "Q_barn": 3.37, "natural_abundance_percent": 18.6, "tests_on_radicals": {"with pure d spin": "none", "with s-like spin": {"all_electron_a_in_HSE06_MHz": 511, "VASP's_error_percent": {"HSE06": 10, "r²SCAN": 10, "PBEsol": 12}}, "VASP's_error_in_b_in_HSE06_percent": -7}}}, "about_the_shells": "No symmetry was imposed on the runs. The approximate point group has those of the crystal's operations that keep the nearby atoms within 0.07 Å (0.2 Å in a flexible network, if its bonds match), and the main spins and their couplings within 15%, in HSE06 or on a mesh if one was run. Spins and tensors are averaged over it, since the supercell and its k-point often have less symmetry than the defect. Where they split like nuclei by more than that, the group found is too low. A shell is the nuclei of one element that lie about as far from the defect's middle and whose principal values match within about 5% of the largest, by symmetry or by chance. Its values are their mean, and its place, neighbours and axis are those of one of them. Only the defect's own atoms, those with the most spin and the most strongly coupled are given, and none that lies nearly as close to the defect's image in the next cell. The values are for one frozen structure, whose spin can be gathered on fewer atoms than ESR finds. A real centre that hops or tunnels between like distortions shows their average, and one on another of the host's sites may differ.", "approximate_point_group": "C1", "shells": [{"nucleus": "²⁹Si", "count": 1, "role": "the defect's own", "place_Å": "0.31 0.46 -0.31", "from_the_nearest_atom_with_the_most_spin_Å": 3.41, "neighbours": "4 O at 1.58 to 1.72 Å and 1 Hf at 2.84 Å", "spin_on_each_atom": {"HSE06": 0.0, "DD-PBE0": 0.0, "r²SCAN": 0.0, "PBEsol": 0.0}, "isotropic_a_MHz": {"HSE06": 0.38, "DD-PBE0": 0.43, "r²SCAN": 0.62, "PBEsol": 0.86}, "axial_b_MHz": {"HSE06": -0.37, "DD-PBE0": -0.37, "r²SCAN": -0.36, "PBEsol": -0.31}, "principal_values_in_HSE06_MHz": [0.79, 0.7, -0.36], "axis_of_b_in_HSE06": "0.10 0.77 -0.63"}, {"nucleus": "¹⁷O", "count": 1, "role": "the one with the most spin in HSE06", "place_Å": "-0.01 -2.20 1.81", "neighbours": "2 Hf at 2.11 to 2.21 Å", "spin_on_each_atom": {"HSE06": 0.891, "DD-PBE0": 0.881, "r²SCAN": 0.842, "PBEsol": 0.719}, "spin_in_its_sphere_in_HSE06": {"s": 0.012, "p": 0.703}, "isotropic_a_MHz": {"HSE06": -42.5, "DD-PBE0": -40.5, "r²SCAN": -93.3, "PBEsol": -24.1}, "core's_part_of_a_in_HSE06_MHz": 111, "axial_b_MHz": {"HSE06": -130, "DD-PBE0": -129, "r²SCAN": -124, "PBEsol": -104}, "principal_values_in_HSE06_MHz": [-302, 87.4, 86.8], "axis_of_b_in_HSE06": "-0.16 0.98 0.10", "quadrupole_coupling_eQVzz/h_MHz": {"HSE06": -15.3, "DD-PBE0": -15.2, "r²SCAN": -14.4, "PBEsol": -11.8}, "η_in_HSE06": 0.13}, {"nucleus": "¹⁷O", "count": 1, "place_Å": "-0.65 -4.53 0.97", "from_the_nearest_atom_with_the_most_spin_Å": 2.56, "neighbours": "3 Hf at 2.05 to 2.15 Å", "spin_on_each_atom": {"HSE06": 0.066, "DD-PBE0": 0.071, "r²SCAN": 0.086, "PBEsol": 0.123}, "spin_in_its_sphere_in_HSE06": {"s": 0.002, "p": 0.059}, "isotropic_a_MHz": {"HSE06": -15.1, "DD-PBE0": -14.5, "r²SCAN": -19.1, "PBEsol": -10.7}, "core's_part_of_a_in_HSE06_MHz": 9.73, "axial_b_MHz": {"HSE06": -11.8, "DD-PBE0": -12.4, "r²SCAN": -14.8, "PBEsol": -19.5}, "principal_values_in_HSE06_MHz": [-38.6, -3.51, -3.12], "axis_of_b_in_HSE06": "0.48 0.87 0.14", "quadrupole_coupling_eQVzz/h_MHz": {"HSE06": -1.01, "DD-PBE0": -1.03, "r²SCAN": -1.14, "PBEsol": -1.65}, "η_in_HSE06": 0.85}, {"nucleus": "¹⁷⁷Hf", "count": 1, "place_Å": "-1.92 -3.08 1.65", "from_the_nearest_atom_with_the_most_spin_Å": 2.11, "neighbours": "7 O at 2.03 to 2.23 Å", "spin_on_each_atom": {"HSE06": -0.014, "DD-PBE0": -0.014, "r²SCAN": -0.015, "PBEsol": -0.014}, "spin_in_its_sphere_in_HSE06": {"s": -0.001, "p": -0.001, "d": -0.014}, "isotropic_a_MHz": {"HSE06": -25.5, "DD-PBE0": -25.1, "r²SCAN": -26.5, "PBEsol": -23.6}, "axial_b_MHz": {"HSE06": -0.61, "DD-PBE0": -0.58, "r²SCAN": -0.5, "PBEsol": -0.21}, "principal_values_in_HSE06_MHz": [-26.7, -25.1, -24.6], "axis_of_b_in_HSE06": "0.45 0.89 0.01"}, {"nucleus": "¹⁷⁷Hf", "count": 1, "place_Å": "0.68 -2.60 3.87", "from_the_nearest_atom_with_the_most_spin_Å": 2.21, "neighbours": "7 O at 2.04 to 2.24 Å", "spin_on_each_atom": {"HSE06": -0.009, "DD-PBE0": -0.009, "r²SCAN": -0.01, "PBEsol": -0.009}, "spin_in_its_sphere_in_HSE06": {"p": -0.001, "d": -0.009}, "isotropic_a_MHz": {"HSE06": -18.0, "DD-PBE0": -17.7, "r²SCAN": -18.8, "PBEsol": -16.2}, "axial_b_MHz": {"HSE06": -0.66, "DD-PBE0": -0.64, "r²SCAN": -0.64, "PBEsol": -0.43}, "principal_values_in_HSE06_MHz": [-19.3, -17.7, -17.0], "axis_of_b_in_HSE06": "0.37 -0.48 0.79"}, {"nucleus": "¹⁷O", "count": 1, "place_Å": "1.71 -4.17 2.66", "from_the_nearest_atom_with_the_most_spin_Å": 2.75, "neighbours": "4 Hf at 2.13 to 2.24 Å", "spin_on_each_atom": {"HSE06": 0.015, "DD-PBE0": 0.015, "r²SCAN": 0.018, "PBEsol": 0.021}, "spin_in_its_sphere_in_HSE06": {"s": 0.001, "p": 0.014}, "isotropic_a_MHz": {"HSE06": -3.73, "DD-PBE0": -3.52, "r²SCAN": -4.09, "PBEsol": -1.93}, "core's_part_of_a_in_HSE06_MHz": 2.23, "axial_b_MHz": {"HSE06": -3.07, "DD-PBE0": -3.14, "r²SCAN": -3.48, "PBEsol": -3.65}, "principal_values_in_HSE06_MHz": [-9.86, -0.69, -0.64], "axis_of_b_in_HSE06": "-0.59 0.73 -0.34", "quadrupole_coupling_eQVzz/h_MHz": {"HSE06": -0.59, "DD-PBE0": -0.59, "r²SCAN": -0.59, "PBEsol": -0.56}, "η_in_HSE06": 0.26}, {"nucleus": "¹⁷⁷Hf", "count": 1, "place_Å": "-1.38 -5.19 -0.94", "from_the_nearest_atom_with_the_most_spin_Å": 4.28, "neighbours": "7 O at 2.04 to 2.27 Å", "spin_on_each_atom": {"HSE06": 0.001, "DD-PBE0": 0.001, "r²SCAN": 0.001, "PBEsol": 0.001}, "spin_in_its_sphere_in_HSE06": {"d": 0.001}, "isotropic_a_MHz": {"HSE06": 1.71, "DD-PBE0": 1.8, "r²SCAN": 1.8, "PBEsol": 1.54}, "axial_b_MHz": {"HSE06": 0.43, "DD-PBE0": 0.45, "r²SCAN": 0.49, "PBEsol": 0.58}, "principal_values_in_HSE06_MHz": [2.56, 1.31, 1.25], "axis_of_b_in_HSE06": "0.29 0.16 0.94"}, {"nucleus": "¹⁷⁷Hf", "count": 1, "place_Å": "1.07 -5.65 1.26", "from_the_nearest_atom_with_the_most_spin_Å": 3.65, "neighbours": "7 O at 2.02 to 2.26 Å", "spin_on_each_atom": {"HSE06": 0.0, "DD-PBE0": 0.0, "r²SCAN": 0.0, "PBEsol": -0.001}, "isotropic_a_MHz": {"HSE06": -1.74, "DD-PBE0": -1.74, "r²SCAN": -2.3, "PBEsol": -2.5}, "axial_b_MHz": {"HSE06": 0.08, "DD-PBE0": 0.08, "r²SCAN": 0.06, "PBEsol": 0.04}, "principal_values_in_HSE06_MHz": [-1.84, -1.8, -1.59], "axis_of_b_in_HSE06": "0.04 1.00 0.00"}], "agreement_between_methods": {"about": "Each is against HSE06. The overlap is 1 − Σ|s − s′|/Σ(|s| + |s′|) over all atoms, and is 1 where their spins are the same. The counts and the mean are over the shells above that have a principal value of 5 MHz or more in HSE06, and the mean is of the changes' sizes, in the principal value whose axis lies nearest to that of HSE06's largest. DD-PBE0 has nearly HSE06's share of exact exchange in this host, so their agreement is little test.", "DD-PBE0": {"overlap_of_the_atoms'_spins": 0.99, "shells_with_the_same_sign_of_a": "5 of 5", "same_strongest_shell": true, "mean_change_in_the_largest_principal_value_percent": 1}, "r²SCAN": {"overlap_of_the_atoms'_spins": 0.95, "shells_with_the_same_sign_of_a": "5 of 5", "same_strongest_shell": true, "mean_change_in_the_largest_principal_value_percent": 12}, "PBEsol": {"overlap_of_the_atoms'_spins": 0.83, "shells_with_the_same_sign_of_a": "5 of 5", "same_strongest_shell": true, "mean_change_in_the_largest_principal_value_percent": 16}}, "host_crystal": {"space_group": "P2_1/c", "primitive_cell_Å": ["5.1136 0.0000 -0.0068", "0.0000 5.1816 0.0000", "-0.8647 0.0000 5.2237"], "supercell_matrix": [[-1, 2, -1], [1, 2, 1], [2, -1, -1]], "nearest_image_Å": 12.4}, "run_times": ["a rough start in PBEsol or PBEsol+U, an HSE06 relaxation, and the couplings in HSE06 and then in the three other methods, in VASP (143 atoms): 10,399 s on 16 vCPUs (AMD EPYC)."]}